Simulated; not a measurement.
{"formula": "LaPt4Zn2Al", "space_group": "R-3m", "property": "optical response and colour of a metal", "method": {"name": "r²SCAN", "program": "dft", "known_error": "In our tests on 21 metals, its reflectance near 633 nm missed the measured one by 4 percentage points in the median, but by 19 to 28 in copper, TiN and AuAl₂, and in an earlier test by 38 in VN."}, "notes": ["The spectrum is that of independent particles, without local fields or spin–orbit coupling. The free electrons' damping isn't calculated, but taken as 0.1 eV. The transitions between bands are smeared by 0.1 eV, and their lifetimes, which would smooth peaks and dips, are left out.", "A reflectance is a flat surface's at normal incidence, and the colour is that of its mirror reflection in daylight. They and ε are means over polarisations. The film is free-standing and has that mean ε, and the sunlight is AM1.5G. The sphere is far smaller than the wavelength, and a value for a range is a mean over photon energy.", "r²SCAN misplaces the f levels of La, so the transitions from or to them are unreliable.", "The lowest plasmon is taken as the first energy at which ε₁ rises through zero with an ε₂ under 2, or under 5 if that zero is sharp. The strongest peak of energy loss can lie far higher. Over 8 eV ε₁ often grazes zero, so the plasmon can be many eV wide, and another zero could have counted. Its energy hasn't been tested against measurement."], "values": {"unscreened_plasma_energy_of_free_electrons_eV": 4.87, "least_unscreened_plasma_energy_over_polarisations_eV": 3.95, "polarisation_of_plasmon_and_onset": "across c", "lowest_plasmon_eV": 12.39, "interband_onset_eV": null, "reflectance_percent": {"450 nm": 51, "550 nm": 64, "633 nm": 66, "650 nm": 66}, "permittivity_at_633_nm": {"ε1": -10, "ε2": 19}, "interband_ε2": {"0.5 eV": 76, "0.75 eV": 55, "1 eV": 34, "1.25 eV": 30, "1.5 eV": 30, "2 eV": 18, "3 eV": 9.6, "5 eV": 6.7}, "plasmonic_quality_−ε1/ε2_at_633_nm": 0.55, "colour_CIELAB": {"L*": 84, "a*": -1, "b*": 11, "C*": 11}, "sunlight_absorbed_by_an_opaque_piece_percent": 34, "daylight_through_a_10_nm_film_percent": 28, "width_of_hyperbolic_range_eV": 0.0, "absorption_of_a_small_sphere_in_water_um2_per_um3": {"400 to 700 nm": 21, "700 to 1350 nm": 4.0}, "mean_interband_ε2_from_800_to_2500_nm": 42}, "structure": {"cell": {"a": 4.294, "c": 26.279}, "sites": [["La", "3a", 0, 0, 0], ["Pt", "6c", 0, 0, 0.1351], ["Pt", "6c", 0, 0, 0.4055], ["Zn", "6c", 0, 0, 0.2401], ["Al", "3b", 0, 0, 0.5]], "relaxed_in": "r²SCAN", "starting_structure": "a calculated one from the Alexandria database"}, "ground_state": {"method": "r²SCAN", "program": "dft", "energy_above_hull_meV_per_atom": 72, "magnetic_order": "none"}, "notes_on_the_results": {"notes": ["The free electrons' plasma energy is 4.87 eV (5.3 across c and 4.0 along c). The plasmon is given for light polarised across c, where the crystal conducts best. That polarisation's ε₁ first rises through zero at 6.11 eV, but with an ε₂ of 4.1 that is too damped to count as a plasmon. With such a loss a zero counts only if its width is under a fifth of its energy, and this one's width is 3.09 eV. The lowest zero that is sharp, or has little loss, is the plasmon at 12.39 eV.", "For light polarised across c, the ε₂ of the transitions between bands is already over 1 at 0.3 eV, the lowest energy that is looked at, so no onset is given. A clear window, in which it stays under 1 just above the plasmon, is looked for only where the plasmon lies under 5 eV.", "The absorption of a small sphere of it in water has no strong, clear peak between 0.5 and 5 eV, but rises to 70 μm² per μm³ by 5 eV. The sphere's plasmon needs ε₁ near −3.5 and a small ε₂.", "From 4.10 eV to 5.04 eV, ε₁ is negative for one polarisation and positive for another, and that is the widest of several such stretches. But to count as hyperbolic it has to be larger in size than ε₂ in both, and no such range is 0.05 eV wide. Within that stretch it comes nearest at 4.65 eV, where ε is −1.1 + 8.0i across c and 0.90 + 6.8i along c."]}, "run_times": {"this_property": ["r²SCAN single point with independent-particle optics (8 atoms, 400 k-points, 130 bands, k·p interpolation between the k-points): 61 s on 4 vCPUs (AMD EPYC)."]}}